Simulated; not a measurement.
{"formula": "CaVF6", "space_group": "P-1", "property": "magnetic ordering temperature, exchange couplings and magnons", "method": {"name": "r²SCAN+U (U = 1 eV on V) fit to collinear orders' energies, with a classical Monte Carlo", "program": "The DFT code and UppASD 6.0.2", "known_error": "On oxides and fluorides with a U it was mostly too low, and came within a quarter of the measured ordering temperature for 7 of 9 in our first test but only 1 of 11 in a second, where it gave 0.1 to 2 times the measured one, and it was far too high for a ferromagnetic iodide."}, "notes": ["These values belong to the calculated collinear order, which may well not be the real one, and another order would have others.", "The couplings are from the energies of collinear orders, with the relaxed crystal held. 20 runs were made, in cells of up to 32 atoms. The k-meshes have 24 to 60 points.", "The Curie–Weiss temperature is much rougher than an ordering temperature, and can have the wrong sign where couplings compete.", "A coupling's neighbours are the number of such pairs that an atom of its first site has, on average.", "With the same couplings, quantum spins S would have mean-field and Curie–Weiss temperatures (S + 1)/S times as large as these classical ones.", "With a U the couplings and magnons may still be too strong. Classical spins order too low, which can hide that in the temperature.", "The remaining notes are on the crystal's structure and ground state.", "The crystal's structure is within 0.1 Å of space group R-3.", "In our tests on five chlorides and bromides, the gap in r²SCAN with a U was up to 1.5 eV too narrow. We have tested no fluoride, whose gap may be several eV too narrow.", "r²SCAN+U can choose the wrong magnetic order, or give one to a crystal that really has none.", "A U can give moments to a compound with one d electron that really has none, as it does the metal SrVO₃, and VO₂, whose ions really pair.", "With a U, an order of the d orbitals can distort a crystal far more than it really does."], "caution": "The crystal's structure or ground state is in some doubt; see the notes after the results.", "values": {"curie_temperature_K": 0.66, "mean_field_temperature_K": 0.87, "curie_weiss_temperature_K": 0.87, "model_keeps_the_order": true, "magnon_bandwidth_meV": 0.72, "spin_wave_stiffness_meV_Å2": 2.1, "exchange_stiffness_pJ_per_m": 0.01, "mean_spins_with_what_they_induce_μB": {"V": 1.0}, "chief_couplings": [{"pair": "V–V", "distance_Å": 5.36, "neighbours": 4, "J_meV": 0.03}, {"pair": "V–V", "distance_Å": 5.41, "neighbours": 2, "J_meV": 0.01}, {"pair": "V–V", "distance_Å": 5.7, "neighbours": 2, "J_meV": 0.02}, {"pair": "V–V", "distance_Å": 5.71, "neighbours": 2, "J_meV": 0.03}, {"pair": "V–V", "distance_Å": 5.74, "neighbours": 2, "J_meV": 0.0}, {"pair": "V–V", "distance_Å": 7.84, "neighbours": 2, "J_meV": 0.0}]}, "structure": {"cell": {"a": 5.362, "b": 5.362, "c": 5.699, "alpha": 62.45, "beta": 62.12, "gamma": 60.53}, "sites": [["Ca", "1a", 0, 0, 0], ["V", "1h", 0.5, 0.5, 0.5], ["F", "2i", 0.1621, 0.7211, 0.7267], ["F", "2i", 0.2832, 0.6158, 0.2721], ["F", "2i", 0.3909, 0.167, 0.7203]], "relaxed_in": "r²SCAN+U (U = 1 eV on V)", "starting_structure": "a calculated one from the Open Quantum Materials Database"}, "ground_state": {"method": "r²SCAN+U", "program": "dft", "energy_above_hull_meV_per_atom": 0, "magnetic_order": "ferromagnetic", "kind_of_order_is_decided_in_this_method": false}, "notes_on_the_results": {"notes": ["They are fitted to E = −Σ J e·e over pairs of unit vectors, so a positive J favours parallel spins. There are 7 couplings, out to 7.8 Å, which take in those of longer bonds. The fit has no separate term for one bond within that reach, at 7.84 Å, so its coupling is either missing or taken in by others. The fit misses the energies by 0.00 meV per spin, where those energies span 0.17 meV per spin.", "All of one atom's couplings add up to: V +0.23 meV.", "In the model this order is stable against every small turn, so no spiral, canting or other order lies lower.", "The magnons are from linear spin-wave theory without anisotropy. Their stiffness is the geometric mean of three principal values that run from 1.2 to 3.1 meV Å².", "The remaining notes are on the crystal's structure and ground state.", "The crystal's relaxation moved far from the starting structure.", "The crystal's relaxation began in space group Fm-3m with 8 atoms in the primitive cell, and didn't keep that symmetry.", "The magnetic order is undecided, since the lowest states are too close to rank with confidence.", "The gap depends on the order: in r²SCAN+U and on the same k-points, another state, with opposed spins and no net moment, has a gap that is 0.07 eV wider."]}, "run_times": {"this_property": ["r²SCAN+U single point, 6 runs (16 atoms, 36 k-points, spin-polarised): 15 to 21 s each on 4 vCPUs (AMD EPYC), summing to 1.9 min.", "r²SCAN+U single point, 14 runs (spin-polarised): from 8 s (16 atoms, 48 k-points) to 17 s (32 atoms, 24 k-points) on 16 vCPUs (AMD EPYC), summing to 2.8 min.", "UppASD, classical Heisenberg Monte Carlo temperature scan with the model's ground state and spin waves (1 spin and 7 couplings per cell, supercells of some thousands of spins): 24 s on 16 vCPUs (AMD EPYC).", "Together these used 59 vCPU-minutes."]}}